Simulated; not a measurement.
{"formula": "LuAlO3", "space_group": "I4/mcm", "property": "band gap", "method": {"name": "HSE06, without phonons or spin–orbit coupling, but for the values that name the coupling", "program": "dft"}, "caution": "The crystal's structure or ground state is in some doubt; see the notes after the results.", "values": {"band_gap_eV": 5.68, "gap_type": "direct", "valence_top_at": "Γ", "conduction_bottom_at": "Γ", "least_direct_gap_eV": 5.68, "band_gap_with_spin_orbit_eV": 5.64}, "structure": {"cell": {"a": 5.162, "c": 7.357}, "sites": [["Lu", "4b", 0, 0.5, 0.25], ["Al", "4c", 0, 0, 0], ["O", "4a", 0, 0, 0.25], ["O", "8h", 0.1855, 0.6855, 0]], "relaxed_in": "r²SCAN", "starting_structure": "a guess, made by putting other elements into another crystal's structure, and relaxing or resizing it with learned potentials"}, "ground_state": {"method": "r²SCAN", "program": "dft", "energy_above_hull_meV_per_atom": 100, "band_gap_eV": 4.55, "magnetic_order": "none"}, "notes_on_the_results": {"notes": ["The gap with spin–orbit coupling is HSE06's, less the 0.04 eV that the coupling takes from the gap in r²SCAN on this structure.", "The remaining notes are on the crystal's structure and ground state.", "Another structure of this formula, one from the Materials Project in space group Pnma, lies 92 meV per atom below the crystal."], "on_the_method": {"known_error": "In our tests on crystals other than halides to which it gave 4 to 6 eV, HSE06 missed 14 measured band gaps by 0.4 eV on average, nearly always too narrow, and 28 edges of absorption by as much, either way."}}, "run_times": {"this_property": ["HSE06 single point with band energies (10 atoms, 75 k-points, bands at 4 k-points): 14 s on 16 vCPUs (AMD EPYC).", "r²SCAN+SOC single point with band energies (10 atoms, 5×5×5 k-mesh, with a search for the band edges over many further k-points): 4 s on 16 vCPUs (AMD EPYC).", "Together these used 4.8 vCPU-minutes.", "Of these, the runs added for a study of the band edges with spin–orbit coupling (methods run: r²SCAN+SOC) used 64 vCPU-seconds.", "A calculation may also rest on runs that weren't added for it."]}}